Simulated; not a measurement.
{"formula": "ZnAlON", "space_group": "Pmc2_1", "property": "Seebeck coefficient against doping and temperature", "of": {"carriers": "electrons"}, "method": {"name": "Boltzmann equation at a constant relaxation time, on HSE06's bands with spin–orbit coupling, as our own script fitted them to its levels and r²SCAN's", "program": "The DFT code and BoltzTraP2 26.3.1"}, "notes": ["BoltzTraP2 interpolated the bands from 320 k-points that symmetry leaves distinct, and misses further points near the edges by about 1 meV.", "Each mass is that of one parabolic band with as many electrons and the same conductivity or Seebeck coefficient.", "The values without an axis are for grains of all orientations side by side.", "While one sign of carrier conducts, the coefficient depends on how the relaxation time changes with energy, and not on its length. The second set of values has scattering in proportion to the density of states, which in doped crystals missed measurements by more, nearly always falling short, and sometimes had the wrong sign.", "The highest power factor is sought among the dopings of 10¹⁷ to 10²¹ per cm³ that give the coefficient the carriers' own sign, and leave the Fermi level within 0.5 eV of the gap.", "Doping only moves the Fermi level in the static crystal's bands, which is crude at 10²¹ per cm³. Phonon drag and polarons are left out, and whether the crystal can be so doped or so heated isn't calculated.", "The remaining notes are on the crystal's structure and ground state.", "The gap of an oxide of Zn, Cd, In or tetravalent Sn in r²SCAN is often half the real one."], "caution": "Some of these results are doubtful; see the notes after them.", "structure": {"cell": {"a": 3.146, "b": 5.514, "c": 5.084}, "sites": [["Zn", "2a", 0, 0.1504, 0], ["Al", "2b", 0.5, 0.3352, 0.4872], ["O", "2b", 0.5, 0.3609, 0.8456], ["N", "2a", 0, 0.1899, 0.3849]], "relaxed_in": "r²SCAN", "starting_structure": "a calculated one from the Open Quantum Materials Database"}, "values": {"net_doping_per_cm3": [1e+18, 1e+19, 1e+20, 1e+21], "seebeck_coefficient_microvolt_per_K": {"300 K": [-334, -152, -41, null], "600 K": [-424, -231, -80, null], "900 K": [-477, -282, -113, null]}, "seebeck_coefficient_with_scattering_by_density_of_states_microvolt_per_K": {"300 K": [-285, -115, -23, null], "600 K": [-375, -186, -48, null], "900 K": [-426, -233, -74, null]}, "seebeck_coefficient_by_axis_microvolt_per_K": {"a": {"300 K": [-334, -152, -41, null], "600 K": [-423, -231, -79, null], "900 K": [-477, -282, -113, null]}, "b": {"300 K": [-334, -152, -41, null], "600 K": [-424, -231, -80, null], "900 K": [-477, -282, -113, null]}, "c": {"300 K": [-334, -152, -41, null], "600 K": [-423, -231, -80, null], "900 K": [-477, -282, -113, null]}}, "conductivity_over_relaxation_time_1e18_per_ohm_m_s": {"300 K": [0.097, 0.96, 8.8, null], "600 K": [0.094, 0.93, 8.7, null], "900 K": [0.091, 0.9, 8.5, null]}, "conductivity_over_relaxation_time_by_axis_1e18_per_ohm_m_s": {"a": {"300 K": [0.084, 0.83, 7.6, null], "600 K": [0.081, 0.81, 7.5, null], "900 K": [0.079, 0.78, 7.3, null]}, "b": {"300 K": [0.098, 0.97, 9.0, null], "600 K": [0.096, 0.95, 8.8, null], "900 K": [0.093, 0.92, 8.7, null]}, "c": {"300 K": [0.11, 1.1, 9.8, null], "600 K": [0.1, 1.0, 9.6, null], "900 K": [0.1, 1.0, 9.5, null]}}, "fermi_level_above_the_conduction_band_bottom_eV": {"300 K": [-0.03, 0.05, 0.26, null], "600 K": [-0.12, 0.01, 0.25, null], "900 K": [-0.23, -0.05, 0.23, null]}, "conductivity_mass_in_electron_masses": {"300 K": [0.29, 0.29, 0.32, null], "600 K": [0.3, 0.3, 0.33, null], "900 K": [0.31, 0.31, 0.33, null]}, "seebeck_mass_in_electron_masses": {"300 K": [0.29, 0.29, 0.3, null], "600 K": [0.29, 0.29, 0.3, null], "900 K": [0.29, 0.29, 0.3, null]}, "highest_power_factor_over_relaxation_time_1e10_W_per_m_K2_s": {"300 K": 2.2, "600 K": 6.1, "900 K": 11}, "doping_at_that_power_factor_per_cm3": {"300 K": 1e+19, "600 K": 4e+19, "900 K": 7e+19}, "seebeck_coefficient_at_that_power_factor_microvolt_per_K": {"300 K": -132, "600 K": -135, "900 K": -134}, "gap_of_these_bands_eV": 3.44}, "ground_state": {"method": "r²SCAN", "program": "dft", "energy_above_hull_meV_per_atom": 0, "magnetic_order": "none"}, "notes_on_the_results": {"notes": ["The bands are r²SCAN's, corrected by a fit to HSE06's own levels at 70 k-points. Near the edges the fit misses a point that is left out of it by about 1 meV, on average.", "The bands have a gap of 3.44 eV, against a gap of 2.48 eV in r²SCAN with spin–orbit coupling.", "Within 0.3 eV of their bottom, the conduction bands have minima at Γ (one valley).", "A null Seebeck coefficient at one doping is where the Fermi level would lie over 0.5 eV beyond the gap, which wasn't calculated."], "on_the_method": {"known_error": "In our only tests with gaps over 1 eV in r²SCAN, on three oxides and TiCoSb, whose gaps reach 2.2 eV, it fell short of all 14 measured coefficients, typically by a third."}}, "run_times": {"this_property": ["r²SCAN+SOC single point with band energies, 3 runs (8 atoms, 108 k-points): from 10 s (bands at 90 k-points) to 19 s (bands at 134 k-points) on 16 vCPUs (AMD EPYC), summing to 43 s.", "r²SCAN+SOC single point with band energies, 3 runs (8 atoms, 108 k-points): from 15 s (bands at 6 k-points) to 30 s (bands at 30 k-points) on 4 vCPUs (AMD EPYC), summing to 68 s.", "Gaussian-process model of a hybrid's correction to the bands, 3 runs: 1 to 2 s each on 4 vCPUs (Intel Xeon), summing to 5 s.", "HSE06+SOC single point with band energies, 2 runs (8 atoms, 72 k-points, light settings): 66 s (bands at 28 k-points) and 99 s (bands at 20 k-points) on 16 vCPUs (AMD EPYC).", "BoltzTraP2, band interpolation and Boltzmann transport (8 atoms, 10 bands, 320 irreducible k-points): 8 s on 4 vCPUs (Intel Xeon).", "BoltzTraP2, band interpolation and search for valleys (8 atoms, 10 bands, 320 irreducible k-points): 4 s on 4 vCPUs (Intel Xeon).", "Together these used 61 vCPU-minutes."]}}